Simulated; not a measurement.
{"formula": "MnNi3Cu", "space_group": "C2", "property": "plasma frequency and Fermi velocity", "method": {"name": "r²SCAN", "program": "The DFT code and BoltzTraP2 26.3.1", "known_error": "In our tests on 28 metals, its plasma frequencies missed the measured ones by 13% in the median and were mostly too high, most of all in the magnets Fe and FeSn, at 1.7 and 2.6 times the measured."}, "notes": ["BoltzTraP2 interpolated the bands from 11883 irreducible k-points. The sums over the Fermi surface are at 300 K, without spin–orbit coupling. The plasma frequency is Drude's, unscreened. All electrons are taken to have one mean free path λ, which isn't calculated. Correlations that make electrons heavier are left out.", "These are the figures of the magnetic order that is given, and can change much with that order.", "The remaining notes are on the crystal's structure and ground state.", "r²SCAN can give a metal moments that are too large, or that the real one lacks, and can choose the wrong order."], "values": {"plasma_frequency_eV": 4.86, "rms_fermi_velocity_1e5_m_per_s": 3.45, "resistivity_times_mean_free_path_1e-16_ohm_m2": 11.5, "lowest_plasma_frequency_eV": 4.5, "highest_plasma_frequency_eV": 5.04, "resistivity_times_mean_free_path_along_best_axis_1e-16_ohm_m2": 10.4, "resistivity_times_mean_free_path_along_worst_axis_1e-16_ohm_m2": 12.5, "spin_polarisation_of_current_percent": 84}, "structure": {"cell": {"a": 11.174, "b": 4.353, "c": 4.829, "beta": 104.82}, "sites": [["Mn", "4c", 0.1047, 0, 0.2181], ["Ni", "4c", 0.105, 0.1593, 0.7115], ["Ni", "4c", 0.201, 0.4985, 0.3969], ["Ni", "4c", 0.2004, 0.6604, 0.9006], ["Cu", "2a", 0, 0.4955, 0], ["Cu", "2b", 0, 0.6413, 0.5]], "relaxed_in": "r²SCAN", "starting_structure": "a calculated one from the Alexandria database"}, "ground_state": {"method": "r²SCAN", "program": "dft", "energy_above_hull_meV_per_atom": 119, "magnetic_order": "ferromagnetic"}, "notes_on_the_results": {"notes": ["The plasma frequency is 5.04 eV at 12° from the normal to the ab plane, 5.03 along b and 4.50 at 12° from a, with a root mean square of 4.86.", "The resistivity times λ is 10.4 × 10⁻¹⁶ Ω m² at 5° from c, 11.8 along b and 12.5 at 5° from the normal to the bc plane, with a harmonic mean of 11.5.", "The mean plasma frequency is 4.66 eV for the majority spin and 1.39 eV for the minority spin, which add in squares. In these sums the two spins have 0.16 and 0.71 states per eV and atom, with root-mean-square velocities of 7.79 and 1.09 × 10⁵ m/s. With one relaxation time, the current's spin polarisation is 84%, in favour of the majority spin."]}, "run_times": {"this_property": ["r²SCAN single point with band energies, 53 runs (10 atoms, 800 k-points, spin-polarised): from 32 s (bands at 208 k-points) to 3.5 min (bands at 378 k-points) on 16 vCPUs, summing to 77 min.", "BoltzTraP2, band interpolation and Boltzmann transport, 3 runs (10 atoms, 14 bands): from 38 s (208 irreducible k-points) to 60 s (1,429 irreducible k-points) on 4 vCPUs (AMD EPYC), summing to 2.4 min.", "BoltzTraP2, band interpolation and Boltzmann transport, 2 runs (10 atoms, 14 bands): 48 s (3,775 irreducible k-points) and 7.1 min (11,883 irreducible k-points) on 32 vCPUs (AMD EPYC).", "Together these used 25 vCPU-hours."]}}